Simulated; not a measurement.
{"formula": "PtHg2", "space_group": "P4/mmm", "property": "sound speeds, the Debye temperature, and rough estimates of the thermal conductivity", "method": {"name": "Christoffel's equation for sound, starting from the crystal as relaxed in PBE+D3", "program": "dft", "run_in": "PBE+D3", "by_quantity": ["Debye temperature, longitudinal speed of sound, transverse speed of sound: PBE+D3, from the elastic constants"], "in_general": "The elastic constants, from strained cells in the ground state's own method, give the speeds and the Debye temperature. Cahill's model gives the conductivity of a glass, and Slack's formula a rough one for the crystal, with no scattering calculated and the anharmonicity guessed from Poisson's ratio. In our test on 51 measured crystals, with r²SCAN's elastic constants, Slack's was typically off by a factor of 2.6, either way. The ground state's own program gives the stresses. Our own scripts fit the elastic constants to them, and apply the published formulas."}, "values": {"longitudinal_sound_speed_of_a_polycrystal_in_km/s": 3.07, "shear_sound_speed_of_a_polycrystal_in_km/s": 1.43, "Debye_mean_of_the_sound_speeds_in_km/s": 1.58, "highest_sound_speed_in_any_direction_in_km/s": 3.7, "lowest_sound_speed_in_any_direction_in_km/s": 0.79, "acoustic_impedance_of_a_polycrystal_in_MRayl": 45.6, "Debye_temperature_from_the_elastic_constants_in_K": 167, "least_lattice_thermal_conductivity_at_300_K_by_Cahill's_model_in_W/(m_K)": 0.41, "lattice_thermal_conductivity_at_300_K_by_Slack's_formula_in_W/(m_K)": null}, "structure": {"cell": {"a": 4.744, "c": 2.959}, "sites": [["Pt", "1a", 0, 0, 0], ["Hg", "2e", 0, 0.5, 0.5]], "relaxed_in": "PBE+D3", "starting_structure": "a measured one from the Crystallography Open Database"}, "notes_on_the_results": {"notes": ["Sound, from the elastic constants by the DFT code's PBE+D3: in a polycrystal 3.07 km/s lengthwise and 1.43 in shear, from a bulk modulus of 99.5 GPa, a shear modulus of 30.4 GPa and a density of 14.87 g/cm³. Its acoustic impedance is 45.6 MRayl.", "The three waves' speeds in km/s are 3.26, 1.52 and 0.79 along a; 3.70, 1.52 and 1.52 along c. Over all directions they range from 0.79 to 3.70.", "Debye temperature: 167 K, from a mean speed of 1.58 km/s, which is over the single crystal's directions and weights the slowest waves most.", "Cahill's model gives 0.41 W/(m K) at 300 K for the conductivity that its lattice would have as a glass, which is roughly the least that it could have.", "In PBE+D3 it is a metal, whose electrons carry and scatter heat, so Slack's estimate is left out."]}, "run_times": {"this_calculation": ["PBE+D3 relaxation in a fixed cell for the elastic constants, 4 runs (3 atoms, 6,400 k-points, 1 step): 8 to 10 s each on 16 vCPUs, summing to 35 s."]}}